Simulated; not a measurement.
{"property": "how strain changes a point defect's energies", "host": "L1₂ Al3Sc", "formula": "Al3Sc", "defect": "Ta on a site of Sc", "symbol": "Ta_Sc", "method": "Plane-wave PAW DFT, in a supercell of 108 sites with 6×6×6 k-points, Methfessel–Paxton smearing of 0.2 eV and the defect's own symmetry, at 0 K and without vibrations, dispersion or spin–orbit coupling. It started on that site and was rattled and relaxed, and no other site was searched. PBEsol relaxed the atoms to 0.005 eV/Å without strain, and to 0.01 at each strain of the series. r²SCAN and RPBE each moved the atoms again, without strain. Each method has its own lattice and elastic constants, and its cutoff's middle is 390 eV in PBEsol, 450 eV in r²SCAN and 390 eV in RPBE. Each relaxed cell was searched for lower electronic states of that symmetry. A strained one starts from the unstrained structure and magnetic order, so another form may come lower under strain. Dipoles come from the stress less the perfect supercell's, averaged over the defect's own symmetry.", "known_error": "On about 4×4×4 k-points the main method (PBEsol, or RPBE in Fe, Co and Ni) missed 63 measured volumes of solutes and vacancies in elemental metals by just over 25% of their mean size on average, with every clear sign right, which narrowly fails a mark that was set beforehand. It was worst in iron and for both vacancies that were checked, whose contractions came out about twice the measured ones. No compound was checked. The series' departures from straight lines depend on the k-mesh, and are unsure.", "definitions": "Strain and stress are positive in tension. The conventional cell's a lies along x and its b in the plane of x and y, and tensors are listed as xx, yy, zz, yz, xz and xy. The elastic dipole is minus the formation energy's slope in the strain, with the atoms' chemical potentials fixed. The relaxation volume is that energy's slope in the pressure, where 1 Å³ is 6.24 meV/GPa. It's the crystal's change of volume at a fixed number of sites. An atom's listed neighbours are only its nearest, and may leave out bonds that are over about a tenth longer. Under biaxial strain the crystal is a film on the named plane with a free face, and under uniaxial stress a bar along the named direction with free sides, both by linear elasticity.", "notes": [], "host_crystal": {"space_group": "Pm-3m", "a_b_c_Å": {"PBEsol": [4.071, 4.071, 4.071], "r²SCAN": [4.086, 4.086, 4.086], "RPBE": [4.138, 4.138, 4.138]}, "volume_per_atom_Å3": {"PBEsol": 16.87, "r²SCAN": 17.06, "RPBE": 17.71}, "bulk_modulus_GPa": {"PBEsol": 92, "r²SCAN": 94, "RPBE": 83}, "elastic_constants_in_PBEsol_GPa": {"C11": 192, "C12": 42, "C44": 78}}, "structure_in_PBEsol": {"point_group_within_0.04_Å": "m-3m", "in_words": "One Ta has 12 Al at 2.85 Å, and lies on a site of Sc, which in the perfect crystal has 12 neighbours at a mean 2.88 Å.", "nearest_atoms_Å": ["Ta 0.00 0.00 0.00", "Al 0.00 2.02 2.02", "Al 2.02 0.00 2.02", "Al 2.02 2.02 0.00", "Al 0.00 -2.02 -2.02", "Al -2.02 -2.02 0.00", "Al 0.00 2.02 -2.02", "Al 2.02 0.00 -2.02", "Al -2.02 0.00 2.02", "Al -2.02 2.02 0.00", "Al -2.02 0.00 -2.02", "Al 0.00 -2.02 2.02", "Al 2.02 -2.02 0.00"]}, "Bader_charges_and_volumes_in_PBEsol": "Ta -0.68 e and 22.9 Å³; the perfect host's Al -0.36 e and 18.4 Å³; the perfect host's Sc +1.09 e and 12.2 Å³", "elastic_dipole_eV": {"PBEsol": [-3.9, -3.9, -3.9, 0.0, 0.0, 0.0], "r²SCAN": [-4.5, -4.5, -4.5, 0.0, 0.0, 0.0], "RPBE": [-3.8, -3.8, -3.8, 0.0, 0.0, 0.0]}, "relaxation_volume_Å3": {"PBEsol": -6.8, "r²SCAN": -7.6, "RPBE": -7.3}, "slopes_of_the_formation_energy": {"meV_per_%_of_biaxial_strain": {"(0 0 1)": {"PBEsol": 61, "r²SCAN": 71, "RPBE": 59}}, "meV_per_%_of_strain_under_uniaxial_stress": {"[1 0 0]": {"PBEsol": 25, "r²SCAN": 29, "RPBE": 24}}}, "agreement_of_the_methods": "Each of the defect's volumes and slopes has 3 methods. Of the 3 that aren't close to zero, they agree on every sign, and their range is a median 16% of the largest size.", "series_in_PBEsol": {"hydrostatic_pressure": {"volume_change_%": [-1.5, 0.0, 1.5], "pressure_GPa": [1.42, 0.0, -1.33], "defect": {"change_in_formation_energy_meV": [-58, 0, 58], "mean_distance_from_Ta_to_its_12_nearest_Al_Å": [2.842, 2.854, 2.866]}}, "biaxial_strain_on_(0 0 1)": {"strain_%": [-2.0, -1.0, 0.0, 1.0, 2.0], "stress_GPa": [-4.75, -2.26, 0.0, 2.05, 3.88], "volume_change_per_unit_strain": 1.56, "defect": {"change_in_formation_energy_meV": [-134, -64, 0, 57, 108], "mean_distance_from_Ta_to_its_12_nearest_Al_Å": [2.828, 2.841, 2.854, 2.866, 2.878]}}, "uniaxial_stress_along_[1 0 0]": {"strain_%": [-1.0, 0.0, 1.0], "stress_GPa": [-1.79, 0.0, 1.74], "volume_change_per_unit_strain": 0.64, "defect": {"change_in_formation_energy_meV": [-27, 0, 22], "mean_distance_from_Ta_to_its_12_nearest_Al_Å": [2.849, 2.854, 2.859]}}}, "run_times": ["PBEsol relaxation, in the DFT code (108 atoms): 18 s on 32 vCPUs (Intel Xeon).", "PBEsol relaxation and search for lower states of the perfect supercell, in the DFT code (108 atoms): 32 s on 32 vCPUs (AMD EPYC).", "PBEsol relaxation and search for lower states, in the DFT code (108 atoms): 142 s on 32 vCPUs (AMD EPYC).", "PBEsol relaxations and searches for lower states under strain of the perfect supercell, in the DFT code, 3 runs (108 atoms): 64 to 221 s each on 32 vCPUs (AMD EPYC).", "PBEsol relaxations and searches for lower states under strain, in the DFT code, 3 runs (108 atoms): 267 to 930 s each on 32 vCPUs (AMD EPYC).", "r²SCAN relaxation and search for lower states of the perfect supercell, in the DFT code (108 atoms): 53 s on 32 vCPUs (AMD EPYC).", "r²SCAN relaxation and search for lower states, in the DFT code (108 atoms): 208 s on 32 vCPUs (AMD EPYC).", "RPBE relaxation and search for lower states of the perfect supercell, in the DFT code (108 atoms): 46 s on 32 vCPUs (AMD EPYC).", "RPBE relaxation and search for lower states, in the DFT code (108 atoms): 149 s on 32 vCPUs (AMD EPYC)."]}